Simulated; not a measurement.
{"material": "amorphous SiO₂/largely crystalline HfO₂ with an oxide layer of 50% Tb and 50% Ti", "family": "dipole layers between amorphous silica and largely crystalline hafnia", "design": {"dopant": "Tb", "codopant": "Ti", "share": 50}, "added_cations_1e14_per_cm2": {"Tb": 3.63, "Ti": 3.63}, "method": "Learned potentials made this structure. NEP89 quenched the two films, and PET-MAD relaxed them, and then, with every mass set to 25 u, melted the middle of the stack at 5000 K, held it at 3200 K for 4.5 ps, cooled it to 1400 K in 9 ps and then to 100 K, and relaxed it. r²SCAN in our DFT code at 500 eV (PAW, Γ point, dipole correction) then relaxed it for up to 12 steps, towards 0.12 eV/Å. Atoms tagged 0 stayed where the potentials put them, and those tagged 2 moved as one body. The undoped stacks' and crystalline oxides' values were calculated beforehand in our DFT code, with the same PAW files. A threshold shift is the vacuum step of a blank, which is the same stack with a layer of HfO₂, less this stack's. The learned potential is poor for open 4f shells, so it melted Y in place of Tb, and only the DFT relaxation tells the two apart. There Tb is trivalent, with its 4f electrons held in the core, so their levels are left out of the gap.", "check_against_measurements": "This method missed its check: for six elements, differences between mean shifts were 0.32 V off, where 0.25 was allowed and predicting no change gives 0.44. That supports a large change's direction, and not its size. The other quantities are unchecked. No measured shift was compared for Tb. Measured with Ti alone, in other stacks: about +0.25 V for 1 nm of its oxide (Maeng et al., Applied Physics Letters 96, 082905, 2010).", "limits": "There is no silicon channel, gate metal or fixed charge, and the layer was put at the interface by hand. The potentials have no explicit long-range electrostatics. PET-MAD's energies favour large dipoles more than r²SCAN's do, so it probably exaggerates differences between layers. The slab's free faces can set its gap. The melt's height is fixed by an assumed volume for each oxide, which the added thickness mostly repeats.", "note": "This is one small glass. Its step scatters from glass to glass by 0.6 to 1.2 V, depending on the layer, so only the mean of many is a prediction. A state's shares are as our DFT code divides it among the atoms, and another division would give other shares.", "caution": "Some of these results are doubtful; see the notes after them.", "zero_of_the_shifts": "The blank only adds HfO₂ to HfO₂, which should shift nothing, yet its vacuum step lies 0.26 ± 0.05 V from that of the stack with no layer, for an unknown cause. So the zero of these shifts is unsure by about that much, and those from the blank were mostly more negative than the measured ones. This layer's mean shift is negative from the blank and positive from the stack with no layer, so the calculation doesn't show which way it moves a threshold.", "threshold_shift_of_all_cells_V": {"mean": -0.234, "standard_error": 0.068, "cells": 128, "mean_from_the_stack_with_no_layer": 0.031}, "r2SCAN": {"vacuum_step_hafnia_less_silica_eV": -0.758, "slab_gap_eV": 3.248, "highest_filled_state_shares": {"O": 0.94, "Si": 0.0, "Hf": 0.04, "Ti": 0.0, "Tb": 0.02}, "lowest_empty_state_shares": {"O": 0.24, "Si": 0.02, "Hf": 0.0, "Ti": 0.72, "Tb": 0.02}, "threshold_shift_V": 0.211, "largest_force_left_eV_per_angstrom": 0.657, "dopants": {"Tb": {"effective_coordination_number": 4.6, "oxygen_bond_angstrom": 2.253, "share_of_its_oxygens_on_Si": 0.22, "share_of_its_oxygens_on_Hf": 0.61}, "Ti": {"effective_coordination_number": 4.13, "oxygen_bond_angstrom": 1.86, "share_of_its_oxygens_on_Si": 0.35, "share_of_its_oxygens_on_Hf": 0.41}}, "Si_O_Si_bridges": 44, "oxygens_on_one_Si": 8, "O_O_bonds": 0}, "structure_from_the_learned_potentials": {"cell_angstrom": [10.5, 10.5, 29.0], "elements": "O O Si Si O O O O O Si O O O Si Si Si O O Si O Si O O Si O Si O Si O O O O O O O Si Si O Si O Si Si Si O O O Si Si O Si O O O O Si O O Si O O O O O O Si O O O O O Si O Hf O O O O Hf Hf Hf O O O O O Hf O Hf O Hf O O O O Hf Hf O O Hf O O O Hf Hf Hf O O O O Hf O O Hf O O Hf Hf O O O O O O O O Hf O Hf O O O O Hf O O O Hf Hf O Hf O O Hf O O Ti Tb O Ti O O Tb O O O O Ti O O O Ti Tb Tb O O O", "tags": "0101110001010011111010110011101101100000001000010100000110111011010100112212122211112121211122221212111212221122211211221221111211121221222112121111111111111111111111", "positions_angstrom": [[4.548, 9.423, 6.157], [9.862, 3.419, 9.25], [1.286, 8.733, 8.766], [0.557, 2.366, 9.677], [2.063, 10.487, 16.476], [3.589, 0.832, 10.358], [8.358, 1.677, 8.328], [8.595, 7.397, 7.621], [8.01, 4.345, 7.433], [3.824, 6.436, 10.038], [7.079, 8.586, 5.668], [0.212, 1.29, 10.843], [4.397, 6.359, 8.544], [4.321, 5.8, 7.048], [4.969, 8.192, 11.809], [3.767, 0.536, 11.934], [8.784, 8.557, 10.02], [4.776, 1.636, 12.576], [9.502, 5.267, 11.412], [0.946, 1.65, 8.31], [9.349, 7.301, 9.091], [2.76, 8.645, 8.079], [5.971, 1.306, 9.562], [4.616, 4.272, 11.66], [8.089, 6.135, 5.441], [7.242, 4.876, 6.088], [6.243, 8.267, 10.758], [4.464, 1.932, 9.588], [4.72, 9.759, 12.236], [6.336, 0.711, 5.186], [3.713, 7.864, 10.799], [2.377, 5.71, 10.148], [6.229, 2.314, 7.225], [5.256, 7.414, 13.157], [3.055, 4.229, 12.186], [0.662, 1.818, 6.699], [0.393, 9.435, 6.092], [3.767, 2.085, 8.159], [6.037, 2.273, 5.627], [2.039, 2.406, 6.123], [8.977, 3.139, 7.896], [6.831, 1.205, 8.225], [0.961, 10.464, 11.426], [0.237, 0.528, 5.793], [6.647, 10.227, 7.604], [4.456, 2.57, 5.486], [3.451, 2.866, 6.742], [7.653, 8.934, 11.139], [1.895, 8.942, 5.65], [1.93, 4.424, 11.02], [9.952, 2.892, 6.614], [6.951, 3.549, 5.116], [3.434, 4.455, 7.024], [9.718, 8.455, 5.498], [8.378, 7.651, 6.033], [4.693, 3.307, 10.368], [1.928, 3.128, 10.063], [3.227, 8.516, 6.505], [0.039, 9.618, 12.44], [0.394, 4.433, 11.488], [2.234, 0.348, 12.391], [3.613, 6.975, 6.177], [5.704, 4.178, 12.808], [4.916, 5.696, 10.964], [6.135, 9.835, 6.107], [9.065, 5.967, 9.995], [0.512, 7.299, 8.943], [8.025, 8.241, 12.603], [0.296, 9.447, 7.705], [5.799, 5.492, 6.482], [7.278, 4.022, 13.198], [1.354, 9.522, 10.163], [1.5, 0.147, 22.355], [5.335, 8.902, 21.875], [3.536, 8.866, 18.229], [0.132, 0.151, 23.827], [1.015, 5.382, 18.382], [9.338, 1.897, 23.455], [1.5, 7.147, 22.353], [9.338, 8.896, 23.457], [3.161, 1.941, 17.944], [9.603, 7.961, 14.811], [1.032, 8.982, 18.387], [8.973, 8.856, 18.086], [5.38, 7.15, 23.834], [7.559, 7.23, 18.325], [8.192, 0.147, 23.883], [5.019, 5.45, 19.716], [2.612, 1.897, 22.071], [10.198, 5.579, 19.861], [4.018, 3.611, 19.825], [7.598, 5.084, 14.338], [0.133, 7.15, 23.828], [8.192, 3.648, 23.882], [4.085, 8.896, 23.458], [6.749, 7.148, 22.36], [6.543, 3.523, 20.134], [0.085, 5.403, 21.87], [2.398, 0.08, 18.536], [7.86, 1.898, 22.071], [0.408, 1.622, 15.314], [1.194, 0.24, 20.24], [7.847, 3.876, 18.455], [1.5, 3.648, 22.354], [4.984, 8.878, 19.752], [8.192, 7.146, 23.884], [5.381, 0.149, 23.832], [7.861, 5.398, 22.07], [6.365, 9.012, 18.303], [5.162, 1.902, 19.688], [7.863, 8.897, 22.071], [5.381, 3.649, 23.834], [4.084, 5.397, 23.46], [3.758, 2.017, 15.267], [1.249, 3.468, 20.152], [4.085, 1.896, 23.46], [7.728, 0.063, 18.45], [6.411, 5.35, 18.256], [0.086, 8.902, 21.871], [5.334, 5.402, 21.876], [1.184, 7.171, 20.195], [0.132, 3.649, 23.826], [2.94, 3.648, 23.882], [3.882, 7.142, 19.98], [8.986, 5.619, 18.08], [10.208, 1.892, 19.841], [9.212, 3.817, 19.962], [6.75, 0.146, 22.36], [6.495, 0.282, 20.191], [8.622, 0.419, 16.503], [9.122, 0.084, 20.004], [2.94, 0.147, 23.882], [2.343, 7.188, 18.421], [0.085, 1.902, 21.869], [2.614, 8.898, 22.067], [3.969, 0.239, 19.868], [9.336, 5.397, 23.456], [6.749, 3.648, 22.36], [5.334, 1.903, 21.876], [2.42, 3.803, 18.496], [9.064, 7.216, 20.046], [2.939, 7.147, 23.881], [10.193, 8.89, 19.85], [2.612, 5.398, 22.069], [7.25, 7.278, 16.436], [2.185, 1.825, 16.074], [0.044, 5.312, 16.424], [1.214, 7.183, 16.574], [9.703, 1.873, 16.642], [7.238, 2.425, 13.672], [1.594, 3.654, 16.567], [0.143, 9.166, 16.386], [8.892, 3.534, 16.569], [8.287, 4.318, 11.93], [8.602, 1.956, 18.531], [6.324, 0.062, 14.407], [9.79, 8.096, 13.078], [7.499, 10.493, 11.549], [6.388, 7.157, 20.156], [6.139, 1.717, 17.846], [6.464, 0.828, 12.862], [5.806, 1.769, 15.652], [6.999, 7.161, 14.414], [9.956, 6.426, 12.459], [0.561, 1.539, 18.022], [3.539, 5.482, 18.161]]}, "structure_after_r2SCAN": {"cell_angstrom": [10.5, 10.5, 29.0], "elements": "O O Si Si O O O O O Si O O O Si Si Si O O Si O Si O O Si O Si O Si O O O O O O O Si Si O Si O Si Si Si O O O Si Si O Si O O O O Si O O Si O O O O O O Si O O O O O Si O Hf O O O O Hf Hf Hf O O O O O Hf O Hf O Hf O O O O Hf Hf O O Hf O O O Hf Hf Hf O O O O Hf O O Hf O O Hf Hf O O O O O O O O Hf O Hf O O O O Hf O O O Hf Hf O Hf O O Hf O O Ti Tb O Ti O O Tb O O O O Ti O O O Ti Tb Tb O O O", "tags": "0101110001010011111010110011101101100000001000010100000110111011010100112212122211112121211122221212111212221122211211221221111211121221222112121111111111111111111111", "positions_angstrom": [[4.548, 9.423, 6.157], [9.862, 3.424, 9.248], [1.286, 8.733, 8.766], [0.622, 2.45, 9.649], [2.937, 11.362, 16.31], [3.532, 1.012, 10.41], [8.358, 1.677, 8.328], [8.595, 7.397, 7.621], [8.01, 4.345, 7.433], [3.879, 6.553, 10.051], [7.079, 8.586, 5.668], [0.423, 1.404, 10.876], [4.397, 6.359, 8.544], [4.321, 5.8, 7.048], [5.057, 8.306, 11.839], [3.844, 0.634, 11.945], [8.853, 8.545, 10.106], [4.822, 1.764, 12.548], [9.667, 5.451, 11.455], [0.946, 1.65, 8.31], [9.356, 7.324, 9.107], [2.76, 8.645, 8.079], [5.96, 1.281, 9.565], [4.709, 4.321, 11.582], [8.089, 6.135, 5.441], [7.242, 4.876, 6.088], [6.418, 8.206, 10.955], [4.488, 1.999, 9.578], [4.909, 9.918, 12.117], [6.336, 0.711, 5.186], [3.865, 8.015, 10.75], [2.41, 5.894, 10.24], [6.229, 2.314, 7.225], [5.16, 7.614, 13.252], [3.149, 4.219, 12.097], [0.662, 1.818, 6.699], [0.393, 9.435, 6.092], [3.767, 2.085, 8.159], [6.037, 2.273, 5.627], [2.039, 2.406, 6.123], [8.977, 3.139, 7.896], [6.831, 1.205, 8.225], [1.064, 10.512, 11.412], [0.237, 0.528, 5.793], [6.647, 10.227, 7.604], [4.456, 2.57, 5.486], [3.451, 2.866, 6.742], [7.815, 8.897, 11.332], [1.895, 8.942, 5.65], [1.997, 4.523, 10.984], [9.952, 2.892, 6.614], [6.951, 3.549, 5.116], [3.434, 4.455, 7.024], [9.718, 8.455, 5.498], [8.378, 7.651, 6.033], [4.805, 3.423, 10.238], [1.949, 3.332, 9.906], [3.227, 8.516, 6.505], [0.056, 9.739, 12.413], [0.478, 4.499, 11.513], [2.348, 0.236, 12.428], [3.613, 6.975, 6.177], [5.847, 4.268, 12.669], [4.944, 5.796, 10.977], [6.135, 9.835, 6.107], [9.118, 5.986, 10.014], [0.512, 7.299, 8.943], [8.193, 8.208, 12.839], [0.296, 9.447, 7.705], [5.799, 5.492, 6.482], [7.347, 4.146, 13.232], [1.384, 9.538, 10.157], [2.393, 1.11, 22.172], [6.227, 9.864, 21.692], [4.455, 9.816, 18.071], [1.024, 1.114, 23.644], [1.949, 6.35, 18.23], [10.23, 2.859, 23.272], [2.392, 8.11, 22.17], [10.23, 9.858, 23.274], [4.001, 2.857, 17.814], [10.656, 8.083, 14.876], [1.929, 9.875, 18.202], [9.87, 9.853, 17.77], [6.273, 8.113, 23.65], [8.41, 8.217, 18.007], [9.084, 1.109, 23.7], [5.95, 6.386, 19.544], [3.504, 2.86, 21.888], [11.078, 6.594, 19.667], [4.907, 4.573, 19.674], [7.452, 5.012, 14.582], [1.025, 8.113, 23.645], [9.084, 4.61, 23.699], [4.977, 9.858, 23.275], [7.641, 8.11, 22.176], [7.442, 4.498, 19.942], [0.977, 6.366, 21.687], [3.276, 1.001, 18.376], [8.752, 2.86, 21.888], [1.21, 2.516, 15.158], [2.056, 1.188, 20.043], [8.769, 4.869, 18.263], [2.392, 4.61, 22.171], [5.896, 9.838, 19.582], [9.084, 8.109, 23.701], [6.273, 1.112, 23.649], [8.753, 6.361, 21.887], [7.235, 9.988, 18.066], [6.011, 2.838, 19.569], [8.755, 9.859, 21.888], [6.273, 4.612, 23.651], [4.976, 6.359, 23.277], [4.602, 2.82, 15.178], [2.154, 4.376, 19.946], [4.977, 2.859, 23.277], [8.567, 1.056, 18.282], [7.319, 6.304, 18.06], [0.978, 9.864, 21.688], [6.226, 6.365, 21.693], [2.066, 8.14, 20.036], [1.024, 4.611, 23.643], [3.832, 4.611, 23.699], [4.793, 8.082, 19.841], [9.904, 6.647, 17.853], [11.097, 2.857, 19.637], [10.128, 4.815, 19.743], [7.642, 1.109, 22.177], [7.36, 1.186, 20.042], [9.049, 1.588, 16.24], [9.992, 1.043, 19.804], [3.832, 1.11, 23.699], [3.296, 8.121, 18.302], [0.977, 2.865, 21.686], [3.506, 9.86, 21.884], [4.831, 1.17, 19.733], [10.229, 6.36, 23.273], [7.641, 4.61, 22.176], [6.226, 2.865, 21.693], [3.344, 4.762, 18.324], [9.931, 8.219, 19.826], [3.831, 8.11, 23.698], [11.067, 9.863, 19.653], [3.504, 6.36, 21.886], [7.892, 8.094, 16.14], [3.001, 2.74, 15.943], [1.014, 6.274, 16.206], [2.387, 8.104, 16.401], [10.449, 2.799, 16.431], [7.456, 2.526, 13.52], [2.552, 4.605, 16.387], [1.224, 9.893, 16.134], [9.884, 4.545, 16.404], [8.447, 4.656, 12.136], [9.464, 2.935, 18.353], [6.495, 0.276, 14.397], [10.039, 8.216, 13.216], [7.653, 10.464, 11.648], [7.302, 8.131, 19.909], [6.958, 2.53, 17.788], [6.529, 0.921, 12.814], [6.581, 2.148, 15.645], [6.88, 7.149, 14.531], [10.281, 6.679, 12.341], [1.37, 2.442, 17.779], [4.497, 6.428, 17.976]]}, "notes_on_the_results": {"known_limit": "Where our DFT code holds a lanthanide's 4f shell in the core, it uses pslibrary's PAW files with an added f projector. That projector was set by agreement with VASP, so a repeat in VASP isn't wholly independent. "}, "run_times": ["melt and quench of 2 cells with the learned potential PET-MAD, 64 runs (166 atoms): 2,041 to 7,983 s each on 4 vCPUs (AMD EPYC, Intel Xeon).", "r²SCAN relaxation in our DFT code, 128 runs (166 atoms): 125 to 1,268 s each on 16 vCPUs (AMD EPYC, Intel Xeon).", "HSE06 single point in our DFT code, 4 runs (166 atoms): 578 to 921 s each on 16 vCPUs (AMD EPYC, Intel Xeon)."]}